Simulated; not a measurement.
{"material": "amorphous Ti₅₀Cu₅₀", "nominal_atomic_percent": {"Cu": 50, "Ti": 50}, "how_its_cells_were_made": "The learned potential PET-MAD-S 1.6 cooled 6 melts of about 100 atoms (starting temperature 1300 to 1700 K) at 10 to 14 K/ps, with its pressure corrected to DFT's, to 45% of their starting temperature, and then to 300 K in a few ps. VASP, in r²SCAN at one k-point, without spin, then relaxed each glass's atoms and volume at 0 K. So fast a quench leaves more disorder than a real glass has, and the composition may really crystallise or unmix.", "cells": 5, "density": {"method": "The volume that VASP's r²SCAN gave after the learned potential's quench.", "known_error": "Against 31 measured amorphous metals it was 3% high on average, and its root-mean-square error in a change was 9%.", "g_per_cm3": 6.43}, "resistivity": {"method": "Calculated by the Kubo–Greenwood formula, in r²SCAN without spin, by our plane-wave PAW DFT code, at 500 eV on a shifted 3×3×3 mesh. The formula's delta function is broadened to a half-width of 0.1 eV at 1/e of its height. The cells' conductivities are averaged over the axes and then over the cells. The structure is VASP's relaxed one, with no thermal motion, so the temperature enters only by the Fermi function. Spin–orbit coupling, localisation beyond the cell, and a real sample's impurities, voids and surfaces are left out.", "known_error": "It narrowly missed our bar on 93 measured amorphous metals with under 40% of Mn, Fe and Co. It was about 10% low on average, and the root-mean-square error of the logarithm was 26% (32% among films), against 53% for one constant. By a split made afterwards, the 71 that are based on transition metals give 21% against 28%, with 83% of clearly different pairs in the right order, where our bar is 85%. All ten that measure over 300 µΩ cm came out at 0.4 to 0.7 of that. Only one of the 93 held nitrogen, and none was a boride or phosphide of an early transition metal.", "numerical_tests": "In tests on other cells, a 4×4×4 mesh moved seven resistivities by −2 to +7%. In PBEsol, 200 atoms moved three glasses' by about 1%, and raised a better conductor's by 19%. Our own sum on VASP's matrix elements agreed within 3% in three cells, in r²SCAN and PBEsol.", "cautions": ["Some of these results are doubtful; see the notes after them."], "at_300_k_microohm_cm": 188.0, "its_standard_error_over_the_cells": 4.0, "by_cell_microohm_cm": {"1": 172.0, "2": 189.0, "3": 193.0, "4": 188.0, "5": 198.0}, "at_other_broadenings_microohm_cm": {"0.05 eV": 188.0, "0.2 eV": 182.0, "0.4 eV": 173.0}, "notes_on_the_results": {"cautions": ["In cells 2, 3 and 4, the program found no broadening at which the conductivity is level at 300 K.", "Among the checked alloys that were calculated at 100 to 200 µΩ cm, one constant did as well as this method (22%), so a small difference from another such alloy may not be real."]}}, "thermal_conductivity": {"method": "The electrons' part is from the same Kubo–Greenwood sums, in r²SCAN without spin, by our plane-wave PAW DFT code. The vibrations' part is by the harmonic theory of Allen and Feldman, in r²SCAN without spin, by our plane-wave PAW DFT code. That relaxed the atoms of cells 1 and 2 again, and found the force constants by perturbation theory, at 500 eV and Γ with the levels smeared by 0.2 eV. They were interpolated to 4×4×4 wavevectors, and the theory's delta function was given a standard deviation of 0.59 meV. The structure is frozen at every temperature. Anharmonicity and the long free paths of sound waves are left out.", "known_error": "It failed our check on 17 totals from laboratories, with a root-mean-square error of the logarithm of 44%, against 42% for a guess from one resistivity for all. Without one paper's three Fe–Sn films, whose values are indirect, those are 27 and 39%. By a split made afterwards, the seven non-magnetic ones, all bulk glasses of Zr or Pd, give 9 and 15%, but are too few to judge by. The electrons' part has the resistivity's error. In five non-magnetic glasses the vibrations' part was 0.4 to 0.8 of what the measured total leaves after the Wiedemann–Franz law. Only room temperature was compared.", "cautions": ["Some of these results are doubtful; see the notes after them."], "total_at_300_k_w_per_m_k": 4.74, "electrons_part_at_300_k_w_per_m_k": 3.93, "their_lorenz_number_v2_per_k2": 2.46e-08, "vibrations_part_at_300_k_w_per_m_k": 0.81, "total_by_temperature_w_per_m_k": {"100 K": 1.9, "150 K": 2.67, "200 K": 3.38, "250 K": 4.06, "300 K": 4.74, "400 K": 6.11, "500 K": 7.51, "600 K": 8.93}, "notes_on_the_results": {"cautions": ["In cell 1, some interpolated modes away from Γ are imaginary, and are left out."]}}, "thermopower": {"method": "The same Kubo–Greenwood sums, in r²SCAN without spin, by our plane-wave PAW DFT code.", "known_error": "It isn't converged in the mesh or the broadening, and halving or doubling that flipped its sign in about a third of 270 alloys. In three papers' nine glasses, eight of them based on Ca or Ga, its sign was right, and its root-mean-square error was 4 µV/K, against 6 for guessing zero. It didn't follow their changes with composition.", "at_300_k_microvolt_per_k": 1.5, "its_standard_error_over_the_cells": 1.0, "at_other_broadenings_microvolt_per_k": {"0.05 eV": 0.9, "0.2 eV": 1.3}}, "density_of_states": {"method": "Our sums over the same levels, in r²SCAN without spin, by our plane-wave PAW DFT code, each broadened by exp(−x²/s²) with s = 0.15 eV, and counting both spins.", "known_error": "It wasn't checked against measurements. A measured Sommerfeld coefficient is larger than the bare one, by the electrons' coupling to vibrations and spins.", "at_the_fermi_level_per_ev_and_atom": 0.89, "bare_sommerfeld_coefficient_mj_per_k2_and_mole_of_atoms": 2.1, "by_depth_below_the_fermi_level_per_ev_and_atom": {"0.5 eV": 0.96, "1 eV": 0.89, "1.5 eV": 0.7, "2 eV": 0.59, "2.5 eV": 1.25, "3 eV": 2.27, "3.5 eV": 2.31, "4 eV": 2.49, "4.5 eV": 1.73, "5 eV": 0.56, "5.5 eV": 0.25, "6 eV": 0.18, "6.5 eV": 0.14, "7 eV": 0.11, "7.5 eV": 0.09, "8 eV": 0.06}}, "thermodynamics": {"method": "Our harmonic sums over the modes of cells 1 and 2, in r²SCAN without spin, by our plane-wave PAW DFT code, at constant volume and with no part for electrons or spins.", "known_error": "They weren't checked against measurements. They leave out anharmonicity, expansion, the glass transition and the configurational entropy.", "heat_capacity_j_per_g_k": {"100 K": 0.269, "150 K": 0.348, "200 K": 0.387, "250 K": 0.407, "300 K": 0.419, "400 K": 0.431, "500 K": 0.437, "600 K": 0.44}, "vibrational_entropy_at_300_k_j_per_k_and_mole_of_atoms": 32.5, "zero_point_energy_mev_per_atom": 32.9}, "notes_on_the_results": {"remarks": ["One melt gave no relaxation. The relaxation stalled."]}, "run_times": ["r²SCAN ground state and Kubo–Greenwood sums in our DFT code, 5 runs (100 atoms): 237 to 398 s each on 16 vCPUs (AMD EPYC).", "r²SCAN relaxation, perturbation theory and Allen–Feldman sums in our DFT code, 2 runs (100 atoms): 918 to 922 s each on 16 vCPUs (AMD EPYC)."]}